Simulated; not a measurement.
{"material": "amorphous SiO₂/largely crystalline HfO₂ with an oxide layer of 75% Ta and 25% Ga", "family": "dipole layers between amorphous silica and largely crystalline hafnia", "design": {"dopant": "Ga", "codopant": "Ta", "share": 75}, "added_cations_1e14_per_cm2": {"Ga": 1.81, "Ta": 5.44}, "method": "Learned potentials made this structure. NEP89 quenched the two films, and PET-MAD relaxed them, and then, with every mass set to 25 u, melted the middle of the stack at 5000 K, held it at 3200 K for 4.5 ps, cooled it to 1400 K in 9 ps and then to 100 K, and relaxed it. r²SCAN at 500 eV (PAW, Γ point, dipole correction) then relaxed it for up to 12 steps, towards 0.12 eV/Å. Atoms tagged 0 stayed where the potentials put them, and those tagged 2 moved as one body. The undoped stacks' and crystalline oxides' values were calculated beforehand in the DFT code, with the same PAW files. A threshold shift is the vacuum step of a blank, which is the same stack with a layer of HfO₂, less this stack's.", "check_against_measurements": "This method missed its check: for six elements, differences between mean shifts were 0.32 V off, where 0.25 was allowed and predicting no change gives 0.44. That supports a large change's direction, and not its size. The other quantities are unchecked. No measured shift was compared for Ga.", "limits": "There is no silicon channel, gate metal or fixed charge, and the layer was put at the interface by hand. The potentials have no explicit long-range electrostatics. PET-MAD's energies favour large dipoles more than r²SCAN's do, so it probably exaggerates differences between layers. The slab's free faces can set its gap. The melt's height is fixed by an assumed volume for each oxide, which the added thickness mostly repeats.", "note": "This is one small glass. Its step scatters from glass to glass by 0.6 to 1.2 V, depending on the layer, so only the mean of many is a prediction. A state's shares are as the DFT code divides it among the atoms, and another division would give other shares.", "zero_of_the_shifts": "The blank only adds HfO₂ to HfO₂, which should shift nothing, yet its vacuum step lies 0.26 ± 0.05 V from that of the stack with no layer, for an unknown cause. So the zero of these shifts is unsure by about that much, and those from the blank were mostly more negative than the measured ones. This layer's mean shift is negative from the blank and positive from the stack with no layer, so the calculation doesn't show which way it moves a threshold.", "threshold_shift_of_all_cells_V": {"mean": -0.124, "standard_error": 0.075, "cells": 127, "mean_from_the_stack_with_no_layer": 0.145}, "r2SCAN": {"vacuum_step_hafnia_less_silica_eV": -0.286, "slab_gap_eV": 3.476, "highest_filled_state_shares": {"Si": 0.0, "O": 0.96, "Hf": 0.04, "Ta": 0.0, "Ga": 0.0}, "lowest_empty_state_shares": {"Si": 0.01, "O": 0.38, "Hf": 0.08, "Ta": 0.52, "Ga": 0.0}, "threshold_shift_V": -1.193, "largest_force_left_eV_per_angstrom": 0.083, "dopants": {"Ga": {"effective_coordination_number": 3.8, "oxygen_bond_angstrom": 1.838, "share_of_its_oxygens_on_Si": 0.5, "share_of_its_oxygens_on_Hf": 0.25}, "Ta": {"effective_coordination_number": 4.58, "oxygen_bond_angstrom": 1.911, "share_of_its_oxygens_on_Si": 0.27, "share_of_its_oxygens_on_Hf": 0.65}}, "Si_O_Si_bridges": 42, "oxygens_on_one_Si": 12, "O_O_bonds": 0}, "structure_from_the_learned_potentials": {"cell_angstrom": [10.5, 10.5, 29.0], "elements": "Si O Si O O O O O O Si O O Si O O O Si O O O Si O O O Si O O O O O Si O Si Si Si Si Si Si O O O O O Si Si O O O Si O O Si O Si Si O O Si O Si O O O O Si O O O O O Si O O Hf O O O O O O O O Hf Hf O Hf O O Hf O O O O O O O O O Hf Hf Hf Hf Hf Hf Hf O Hf O O O O O Hf Hf Hf Hf O O O Hf O O O Hf O O O Hf O O O O O Hf Hf O O O O Hf O Hf O O O O O O Ta Ta O O Ga O O Ta O O O O O O O Ga O Ta Ta Ta O O", "tags": "00101001100001000111111100000101000011100011011011010110011001000110111021122122111211212121211222121211122111121121221122221122221212211212122111111111111111111111111111", "positions_angstrom": [[4.132, 8.754, 5.725], [2.688, 8.373, 5.024], [8.891, 9.916, 11.483], [7.721, 10.191, 6.086], [9.408, 8.435, 11.079], [3.812, 10.216, 6.333], [1.936, 1.716, 5.844], [3.457, 3.275, 9.76], [6.113, 1.037, 12.826], [5.612, 3.394, 6.437], [0.353, 2.418, 7.934], [10.269, 0.332, 6.44], [8.254, 7.881, 8.261], [9.384, 2.76, 10.147], [8.756, 3.938, 7.696], [3.432, 5.638, 8.143], [9.342, 2.672, 8.527], [2.318, 0.893, 10.646], [1.309, 4.461, 11.334], [5.029, 1.562, 9.948], [4.434, 8.04, 10.964], [5.84, 4.224, 10.497], [9.066, 4.152, 12.302], [1.478, 6.517, 9.886], [0.407, 1.832, 6.395], [3.043, 1.366, 8.113], [9.001, 9.326, 8.244], [4.945, 4.82, 6.014], [0.233, 7.231, 5.345], [0.704, 6.608, 12.617], [9.237, 6.753, 5.783], [3.557, 7.839, 9.612], [8.638, 3.799, 6.069], [2.546, 6.866, 8.768], [3.883, 5.871, 6.588], [1.753, 7.31, 5.871], [0.688, 5.94, 11.167], [7.994, 5.108, 13.013], [5.304, 9.338, 10.735], [9.83, 2.774, 5.568], [2.514, 5.866, 5.693], [5.71, 3.415, 8.041], [0.668, 2.32, 12.19], [1.172, 0.769, 11.82], [7.04, 8.724, 5.867], [6.444, 4.705, 12.874], [10.35, 0.126, 11.249], [8.46, 1.379, 8.049], [5.093, 3.247, 9.511], [7.811, 0.119, 10.527], [4.424, 7.41, 6.613], [8.656, 7.049, 10.918], [5.634, 8.903, 5.063], [5.374, 5.166, 11.757], [9.545, 2.716, 11.77], [9.16, 6.843, 7.406], [8.917, 5.226, 5.356], [3.309, 1.64, 9.653], [7.704, 7.246, 9.636], [3.354, 1.25, 6.545], [6.888, 8.104, 7.389], [9.684, 5.887, 10.549], [7.098, 3.296, 5.772], [4.581, 2.198, 6.033], [8.854, 0.055, 7.199], [5.198, 1.212, 20.067], [3.28, 2.038, 13.008], [1.863, 7.658, 7.49], [7.948, 6.657, 12.352], [5.32, 6.68, 11.24], [2.77, 0.909, 14.119], [8.114, 7.74, 5.121], [9.128, 1.572, 23.922], [6.426, 2.869, 16.942], [9.126, 6.355, 18.087], [6.319, 1.57, 23.972], [9.129, 5.075, 23.92], [8.536, 9.911, 18.101], [1.389, 3.321, 22.161], [3.884, 8.571, 23.923], [3.968, 5.268, 16.077], [3.202, 4.94, 20.32], [2.97, 3.439, 16.168], [10.423, 10.319, 23.549], [6.466, 4.863, 16.443], [8.433, 3.418, 19.591], [3.879, 1.577, 23.918], [8.003, 5.203, 20.332], [7.756, 1.572, 22.45], [7.905, 1.588, 20.227], [3.92, 6.82, 21.964], [9.219, 0.507, 15.38], [9.135, 8.573, 23.923], [1.188, 3.52, 17.114], [2.17, 1.702, 15.342], [3.876, 5.075, 23.924], [6.318, 5.07, 23.974], [3.914, 3.328, 21.964], [8.503, 5.405, 16.458], [5.173, 6.821, 23.549], [7.534, 8.123, 14.368], [2.508, 5.073, 22.448], [4.429, 3.111, 19.912], [0.585, 7.157, 17.69], [8.836, 7.095, 19.921], [6.639, 3.322, 22.16], [10.426, 6.822, 23.545], [2.548, 1.676, 20.2], [7.635, 8.635, 20.28], [10.49, 3.443, 19.584], [6.724, 9.871, 15.053], [9.165, 3.32, 21.966], [3.62, 6.745, 19.639], [3.689, 10.374, 19.722], [7.756, 5.072, 22.449], [4.852, 10.413, 16.779], [9.168, 10.32, 21.965], [1.07, 5.072, 23.971], [8.732, 1.671, 12.664], [6.975, 10.455, 19.39], [1.069, 1.57, 23.976], [6.325, 8.573, 23.975], [6.642, 10.321, 22.157], [5.168, 3.322, 23.547], [2.201, 7.561, 14.74], [3.618, 8.271, 12.384], [6.644, 6.823, 22.163], [5.176, 10.32, 23.548], [1.392, 10.322, 22.161], [3.919, 10.318, 21.966], [2.938, 8.57, 20.276], [9.169, 6.823, 21.963], [8.467, 5.318, 14.487], [2.511, 8.573, 22.449], [2.505, 1.572, 22.45], [6.488, 0.907, 17.587], [6.156, 3.478, 18.97], [1.395, 6.823, 22.155], [0.051, 6.046, 16.005], [10.419, 3.32, 23.549], [0.109, 7.735, 19.558], [7.761, 8.572, 22.45], [1.076, 8.57, 23.972], [3.246, 0.268, 17.813], [3.28, 3.17, 18.273], [4.657, 2.198, 16.209], [8.443, 3.598, 17.557], [0.401, 1.072, 18.08], [2.412, 3.728, 12.688], [1.342, 2.575, 18.704], [2.045, 4.243, 14.353], [4.497, 8.368, 16.272], [6.129, 0.354, 11.15], [5.276, 9.489, 18.724], [2.371, 6.622, 18.167], [9.888, 10.403, 16.979], [5.408, 7.226, 14.254], [8.158, 9.665, 12.933], [5.186, 6.562, 18.384], [0.497, 8.93, 16.795], [7.231, 7.166, 16.181], [3.83, 10.255, 14.653], [7.239, 2.359, 15.144], [0.42, 6.973, 14.401], [9.419, 8.002, 14.563], [7.552, 0.898, 14.065], [3.804, 8.28, 14.287], [5.313, 6.488, 16.522], [3.926, 4.749, 12.315], [1.725, 0.066, 13.158]]}, "structure_after_r2SCAN": {"cell_angstrom": [10.5, 10.5, 29.0], "elements": "Si O Si O O O O O O Si O O Si O O O Si O O O Si O O O Si O O O O O Si O Si Si Si Si Si Si O O O O O Si Si O O O Si O O Si O Si Si O O Si O Si O O O O Si O O O O O Si O O Hf O O O O O O O O Hf Hf O Hf O O Hf O O O O O O O O O Hf Hf Hf Hf Hf Hf Hf O Hf O O O O O Hf Hf Hf Hf O O O Hf O O O Hf O O O Hf O O O O O Hf Hf O O O O Hf O Hf O O O O O O Ta Ta O O Ga O O Ta O O O O O O O Ga O Ta Ta Ta O O", "tags": "00101001100001000111111100000101000011100011011011010110011001000110111021122122111211212121211222121211122111121121221122221122221212211212122111111111111111111111111111", "positions_angstrom": [[4.132, 8.754, 5.725], [2.688, 8.373, 5.024], [8.937, 9.953, 11.41], [7.721, 10.191, 6.086], [9.434, 8.464, 10.992], [3.812, 10.216, 6.333], [1.936, 1.716, 5.844], [3.476, 3.283, 9.772], [6.145, 1.074, 12.729], [5.612, 3.394, 6.437], [0.353, 2.418, 7.934], [10.269, 0.332, 6.44], [8.254, 7.881, 8.261], [9.391, 2.81, 10.134], [8.756, 3.938, 7.696], [3.432, 5.638, 8.143], [9.342, 2.672, 8.527], [2.369, 0.882, 10.631], [1.32, 4.502, 11.253], [5.06, 1.577, 9.917], [4.513, 8.077, 10.904], [5.88, 4.241, 10.479], [9.131, 4.19, 12.329], [1.429, 6.569, 9.836], [0.407, 1.832, 6.395], [3.043, 1.366, 8.113], [9.001, 9.326, 8.244], [4.945, 4.82, 6.014], [0.233, 7.231, 5.345], [0.737, 6.674, 12.552], [9.237, 6.753, 5.783], [3.569, 7.819, 9.612], [8.638, 3.799, 6.069], [2.546, 6.866, 8.768], [3.883, 5.871, 6.588], [1.753, 7.31, 5.871], [0.685, 5.974, 11.126], [8.048, 5.174, 12.986], [5.399, 9.345, 10.564], [9.83, 2.774, 5.568], [2.514, 5.866, 5.693], [5.71, 3.415, 8.041], [0.712, 2.358, 12.128], [1.21, 0.797, 11.791], [7.04, 8.724, 5.867], [6.502, 4.755, 12.846], [10.413, 0.13, 11.202], [8.46, 1.379, 8.049], [5.114, 3.259, 9.515], [7.876, 0.16, 10.44], [4.424, 7.41, 6.613], [8.676, 7.081, 10.876], [5.634, 8.903, 5.063], [5.428, 5.206, 11.729], [9.59, 2.764, 11.748], [9.16, 6.843, 7.406], [8.917, 5.226, 5.356], [3.348, 1.645, 9.644], [7.692, 7.243, 9.62], [3.354, 1.25, 6.545], [6.888, 8.104, 7.389], [9.677, 5.892, 10.524], [7.098, 3.296, 5.772], [4.581, 2.198, 6.033], [8.854, 0.055, 7.199], [5.233, 1.446, 19.919], [3.323, 2.112, 12.935], [1.863, 7.658, 7.49], [7.974, 6.709, 12.303], [5.382, 6.714, 11.198], [2.807, 1.015, 14.07], [8.114, 7.74, 5.121], [9.166, 1.814, 23.776], [6.478, 3.018, 16.812], [9.243, 6.463, 18.021], [6.357, 1.811, 23.826], [9.167, 5.316, 23.774], [8.596, 10.118, 17.985], [1.427, 3.562, 22.014], [3.922, 8.812, 23.777], [4.039, 5.404, 15.98], [3.275, 5.184, 20.156], [3.026, 3.596, 16.068], [10.461, 10.56, 23.403], [6.567, 5.007, 16.308], [8.476, 3.64, 19.482], [3.917, 1.818, 23.772], [8.028, 5.428, 20.198], [7.795, 1.813, 22.303], [7.946, 1.812, 20.09], [3.958, 7.061, 21.817], [9.256, 0.626, 15.249], [9.173, 8.814, 23.777], [1.238, 3.727, 16.984], [2.2, 1.833, 15.27], [3.914, 5.316, 23.778], [6.356, 5.312, 23.827], [3.952, 3.569, 21.817], [8.624, 5.523, 16.407], [5.211, 7.062, 23.403], [7.631, 8.19, 14.315], [2.546, 5.314, 22.301], [4.485, 3.347, 19.772], [0.652, 7.358, 17.609], [8.877, 7.321, 19.794], [6.677, 3.563, 22.014], [10.464, 7.063, 23.398], [2.578, 1.907, 20.064], [7.667, 8.854, 20.139], [10.534, 3.718, 19.445], [6.773, 9.949, 14.973], [9.203, 3.561, 21.82], [3.718, 6.994, 19.519], [3.716, 10.604, 19.603], [7.794, 5.313, 22.303], [4.904, 10.554, 16.697], [9.206, 10.561, 21.819], [1.108, 5.313, 23.824], [8.781, 1.688, 12.588], [7.02, 10.668, 19.282], [1.107, 1.812, 23.83], [6.364, 8.814, 23.828], [6.681, 10.562, 22.011], [5.207, 3.563, 23.401], [2.273, 7.71, 14.638], [3.763, 8.395, 12.334], [6.682, 7.064, 22.016], [5.214, 10.561, 23.401], [1.43, 10.563, 22.015], [3.957, 10.559, 21.82], [2.974, 8.8, 20.144], [9.207, 7.064, 21.817], [8.536, 5.507, 14.428], [2.55, 8.814, 22.303], [2.543, 1.813, 22.304], [6.539, 1.073, 17.462], [6.205, 3.685, 18.817], [1.433, 7.064, 22.009], [0.129, 6.209, 15.928], [10.457, 3.561, 23.403], [0.136, 7.995, 19.426], [7.799, 8.813, 22.304], [1.114, 8.811, 23.826], [3.292, 0.45, 17.681], [3.326, 3.348, 18.142], [4.711, 2.376, 16.083], [8.506, 3.716, 17.435], [0.423, 1.305, 17.958], [2.444, 3.791, 12.606], [1.367, 2.803, 18.59], [2.071, 4.365, 14.242], [4.578, 8.509, 16.192], [6.195, 0.352, 11.077], [5.314, 9.682, 18.65], [2.454, 6.876, 18.062], [9.952, 10.591, 16.867], [5.484, 7.297, 14.231], [8.166, 9.704, 12.835], [5.28, 6.73, 18.266], [0.557, 9.116, 16.69], [7.35, 7.309, 16.148], [3.894, 10.388, 14.587], [7.275, 2.476, 14.999], [0.502, 7.092, 14.326], [9.52, 8.147, 14.447], [7.579, 0.966, 13.994], [3.895, 8.406, 14.248], [5.421, 6.604, 16.407], [3.968, 4.81, 12.256], [1.756, 0.133, 13.15]]}, "run_times": ["melt and quench of 2 cells with the learned potential PET-MAD, 64 runs (170 atoms): 2,412 to 5,219 s each on 4 vCPUs (AMD EPYC, Intel Xeon).", "r²SCAN relaxation, 128 runs (170 atoms): 120 to 754 s each on 16 vCPUs (AMD EPYC, Intel Xeon).", "HSE06 single point, 4 runs (170 atoms): 473 to 785 s each on 16 vCPUs (AMD EPYC, Intel Xeon)."]}